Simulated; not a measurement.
{"formula": "FeRhSn4", "space_group": "I422", "property": "Mössbauer parameters", "of": {"nucleus": "119Sn"}, "method": {"name": "r²SCAN", "program": "dft", "known_error": "In our tests its isomer shifts missed 27 measured ones by 0.12 mm/s on average, and its splittings were typically a quarter off, and too large for tin(II)."}, "notes": ["The parameters are for atoms at rest. Velocities are for the γ ray of 23.87 keV. The splitting has the sign of eQVzz, for the excited level's tabulated quadrupole moment Q of −132 mb (Stone, IAEA, INDC(NDS)-0833, 2021).", "The hyperfine field rests on the calculated magnetic order, leaves out its orbital and dipolar parts, and isn't given as a value. At Sb in Pd₂MnSb it was 15% too large (Phys. Rev. C 13, OSTI 7362589).", "The isomer shift is against CaSnO₃ or SnO₂, from the density at the nucleus by a straight line that is fitted to the measured shifts of 27 sites. How well it ranks similar crystals hasn't been tested.", "Spin–orbit coupling is left out, which can move the gradients at and beside Sn. In our tests it moved some heavy elements' by next to nothing, and Bi's in Bi₂Se₃ by over half.", "The gradients are those of the magnetic state, whose order, uneven filling of the orbitals or slight distortion can give a site a gradient or an asymmetry that the structure's symmetry forbids.", "A range runs over a site's atoms, which the magnetic state makes differ.", "The remaining notes are on the crystal's structure and ground state.", "r²SCAN puts the magnetic metals Cr, Fe and Co too low in energy beside many of their compounds, so one that has been made can seem unstable, most of all where that element is among its competing phases. r²SCAN puts grey tin, the reference for Sn, about 0.1 eV per atom too far below white tin, the metal (against the real difference in Mehl et al., arXiv:2010.07168). So a metal's formation energy can be about 0.1 eV too high for each Sn atom, as our fit to measured intermetallics also finds, with a wide scatter. That changes its energy above the hull only where elemental Sn is a competing phase.", "r²SCAN can give a metal moments that are too large, or that the real one lacks, and can choose the wrong order."], "caution": "The crystal's structure or ground state is in some doubt; see the notes after the results.", "values": {"sites": {"Sn": {"isomer_shift_mm_per_s": 2.16, "quadrupole_splitting_mm_per_s": {"from": 0.86, "to": 0.94}, "Vzz_1e21_V_per_m2": {"from": -10.8, "to": -9.8}, "asymmetry": {"from": 0.55, "to": 0.59}, "contact_hyperfine_field_T": null}}}, "structure": {"cell": {"a": 6.582, "c": 5.457}, "sites": [["Fe", "2a", 0, 0, 0], ["Rh", "2b", 0, 0, 0.5], ["Sn", "8j", 0.1607, 0.6607, 0.25]], "relaxed_in": "r²SCAN", "starting_structure": "a calculated one from the Open Quantum Materials Database"}, "ground_state": {"method": "r²SCAN", "program": "dft", "energy_above_hull_meV_per_atom": 129, "magnetic_order": "antiferromagnetic", "kind_of_order_is_decided_in_this_method": false}, "notes_on_the_results": {"notes": ["At Sn the calculation gives a contact hyperfine field of size 0.0 to 4.5 T.", "By Löwdin's projections, Sn's valence shell holds 1.51 s and 2.58 p electrons, of which the p orbital along the axis of Vzz holds 0.97 electrons, and the two across it 0.80 each on average. These counts move charge from anions to cations, so they compare only between sites with like neighbours, and to about 0.03 electron. In our tests an imbalance of under 0.2 electron followed the gradient poorly. In a few test crystals an s electron was worth about +3.6 mm/s of shift, and a p electron −0.4.", "The remaining notes are on the crystal's structure and ground state.", "The magnetic order is undecided, since the lowest states are too close to rank with confidence."]}, "run_times": {"this_property": ["r²SCAN single point with electric field gradients, 2 runs (12 atoms, spin-polarised): 49 s (384 k-points) and 56 s (864 k-points) on 16 vCPUs (AMD EPYC).", "r²SCAN single point (12 atoms, 384 k-points, spin-polarised): 55 s on 16 vCPUs (AMD EPYC).", "Together these used 43 vCPU-minutes."]}}